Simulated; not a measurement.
{"formula": "Hf6Zn5In", "space_group": "Immm", "property": "relaxed structure and formation energy", "method": {"name": "r²SCAN", "program": "dft", "known_error": "On alloys and other crystals with few anions or none in our tests, it missed measured formation enthalpies by 0.05 eV per atom and volumes by 1.5% on average. Its competing phases and elements may have used any of our builds. Put on one zero, their energies agreed within 0.13 meV per atom in nine of ten, but about one magnetic run in fifty ended in another state."}, "notes": ["A learned potential took the relaxation's first steps, and DFT finished it. No distortion of lower symmetry was looked for, except any that an order of spins or orbitals brings, so the crystal may be unstable against one.", "The values with spin–orbit coupling rest on a further run, with no atom moved. All the others leave it out.", "The hull is built from a list of measured and predicted phases of these elements, in the same method. Most of those were relaxed by a learned potential and then loosely by DFT, which in a few left the potential's cell as it was.", "In our tests the cohesive energies of 22 transition metals missed by 0.4 eV per atom on average, and a compound carries its elements' errors in proportion.", "The states at the Fermi level are averaged over about 0.1 eV.", "A label such as Hf1 counts that element's sites, in the structure's order.", "The formation energy is relative to hcp Hf, hcp Zn and tetragonal In.", "Our list of phases has no other structure of this formula, so none was compared."], "values": {"formation_energy_eV_per_atom": -0.197, "energy_above_hull_meV_per_atom": 53, "cohesive_energy_eV_per_atom": 4.19, "band_gap_eV": 0.0, "states_at_fermi_level_per_eV_per_atom": 0.52, "unenhanced_sommerfeld_coefficient_mJ_per_K2_per_mol_of_atoms": 1.22, "density_g_per_cm3": 11.42, "volume_Å3_per_atom": 18.34, "magnetic_order": "none", "formation_energy_with_spin_orbit_eV_per_atom": -0.197, "band_gap_with_spin_orbit_eV": 0.0, "states_at_fermi_level_with_spin_orbit_per_eV_per_atom": 0.51, "dimensions_of_bonding": 3, "is_polar": false, "nearest_neighbours_Å": {"Hf–Zn": 2.82, "Hf–In": 2.96}, "neighbours": {"Hf1": "6 Zn (2 at 2.82, 2 at 2.89 and 2 at 2.95 Å), 2 In at 2.98 Å and 5 Hf (4 at 3.14 and 1 at 3.53 Å)", "Hf2": "7 Zn at 2.86 to 2.94 Å, 1 In at 2.96 Å and 5 Hf (2 at 3.08, 2 at 3.14 and 1 at 3.65 Å)", "Zn1": "8 Hf (4 at 2.82 and 4 at 2.88 Å) and 4 Zn at 3.18 Å [distorted cuboctahedron]", "Zn2": "8 Hf (6 at 2.86 and 2 at 2.89 Å) and 4 Zn (2 at 3.09 and 2 at 3.18 Å) [cuboctahedron]", "Zn3": "8 Hf (2 at 2.87, 4 at 2.94 and 2 at 2.95 Å), 2 In at 3.09 Å and 2 Zn at 3.09 Å [cuboctahedron]", "In": "8 Hf (4 at 2.96 and 4 at 2.98 Å) and 4 Zn at 3.09 Å [cuboctahedron]"}, "lowest_mixture_of_other_formulas": [{"formula": "Hf6Zn7", "space_group": "R-3m", "share_of_atoms": 0.65, "formation_energy_eV_per_atom": -0.256, "structure_is_from": "OQMD"}, {"formula": "Hf2In", "space_group": "I4/mmm", "share_of_atoms": 0.25, "formation_energy_eV_per_atom": -0.22, "structure_is_by_analogy": true}, {"formula": "HfZn2", "space_group": "Fd-3m", "share_of_atoms": 0.1, "formation_energy_eV_per_atom": -0.288, "structure_is_from": "the Materials Project"}], "energy_above_that_mixture_meV_per_atom": 53}, "structure": {"cell": {"a": 4.409, "b": 7.545, "c": 13.229}, "sites": [["Hf", "4g", 0, 0.2337, 0], ["Hf", "8l", 0, 0.2584, 0.3312], ["Zn", "2b", 0, 0.5, 0.5], ["Zn", "4i", 0, 0, 0.1731], ["Zn", "4j", 0.5, 0, 0.3367], ["In", "2c", 0.5, 0.5, 0]], "relaxed_in": "r²SCAN", "before_relaxation": {"source": "a calculated one from the Alexandria database", "space_group": "Immm", "cell": {"a": 4.369, "b": 7.826, "c": 13.125}, "sites": [["Hf", "4g", 0, 0.2343, 0], ["Hf", "8l", 0, 0.2577, 0.3314], ["Zn", "2b", 0, 0.5, 0.5], ["Zn", "4i", 0, 0, 0.1728], ["Zn", "4j", 0.5, 0, 0.3358], ["In", "2c", 0.5, 0.5, 0]]}}, "notes_on_the_results": {"notes": ["No lower state came from starting with parallel or opposed spins. The first, coarse run had moments, which died in the relaxation."]}, "run_times": {"relaxation_and_ground_state": ["The learned potential PET-MAD, first guess at the structure, which DFT may not use (12 atoms): 12 s on 4 vCPUs (AMD EPYC).", "r²SCAN single point, 9 runs (12 atoms): from 15 s (144 k-points, light settings) to 51 s (144 k-points, spin-polarised, light settings) on 4 vCPUs (Intel Xeon), summing to 5.5 min.", "r²SCAN single point, 2 runs (24 atoms, 72 k-points, spin-polarised, light settings): 21 to 51 s each on 16 vCPUs (Intel Xeon).", "r²SCAN relaxation, 2 runs (12 atoms, 189 k-points, spin-polarised, 7 steps): 62 s to 1.8 min each on 16 vCPUs (Intel Xeon).", "r²SCAN single point with band energies (12 atoms, 243 k-points, bands at 176 k-points): 18 s on 16 vCPUs (Intel Xeon).", "r²SCAN single point with density of states (12 atoms, 135 k-points, 1,080-point k-mesh for the density of states): 10 s on 16 vCPUs (AMD EPYC).", "r²SCAN+SOC single point with density of states (12 atoms, 135 k-points, 1,080-point k-mesh for the density of states): 84 s on 16 vCPUs (Intel Xeon).", "Together these used 2.0 vCPU-hours."]}}